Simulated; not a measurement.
{"formula": "Ag2CdGeTeSe3", "space_group": "Cm", "property": "dielectric response", "method": {"name": "r²SCAN perturbation theory for the field, and r²SCAN+rVV10 finite displacements for the vibrations, at 0 K", "program": "dft", "known_error": "In our tests against measurements, in r²SCAN, electronic permittivities were typically 5% off (81 crystals)."}, "notes": ["The values leave out spin–orbit coupling.", "The remaining notes are on the crystal's structure and ground state.", "r²SCAN+rVV10 puts Cu's and Ag's filled d levels too high, so such a compound's gap is typically 0.6 to 1.1 eV too narrow, and can close."], "caution": "Some of these results are doubtful; see the notes after them.", "values": {"static_permittivity": null, "electronic_permittivity": null, "ionic_permittivity": null, "refractive_index": null, "principal_refractive_indices": null, "birefringence": null, "reflectance_below_the_gap": null, "electronic_polarisability_Å3_per_formula_unit": null, "static_permittivity_tensor": null, "electronic_permittivity_tensor": null, "born_charges_e": null, "infrared_active_frequencies_cm-1": null, "permittivity_that_each_adds": null, "other_optical_frequencies_cm-1": null, "highest_polar_longitudinal_frequency_cm-1": null}, "structure": {"cell": {"a": 8.529, "b": 8.358, "c": 7.38, "beta": 124.12}, "sites": [["Ag", "4b", 0, 0.2287, 0], ["Cd", "2a", 0.4705, 0, 0.4801], ["Ge", "2a", 0.9653, 0, 0.4816], ["Te", "2a", 0.3313, 0, 0.7476], ["Se", "2a", 0.8499, 0, 0.7087], ["Se", "4b", 0.3644, 0.2721, 0.2451]], "relaxed_in": "r²SCAN+rVV10", "starting_structure": "a calculated one from the Open Quantum Materials Database"}, "ground_state": {"method": "r²SCAN+rVV10", "program": "dft", "energy_above_hull_meV_per_atom": 40, "magnetic_order": "none"}, "notes_on_the_results": {"notes": ["The numbers that follow are only as calculated, and are too unsure to count as results. In r²SCAN+rVV10 the least direct gap is only 0.18 eV, under our limit of 0.3 eV, below which the response to a field may not be converged.", "Electronic permittivity ε∞, with the ions held: 10.35 along b, and from 9.40 to 10.09 in the plane of a and c, with a mean of 9.95. Well below the gap and above the vibrations, the mean gives a refractive index of 3.154, and the birefringence is 0.152. The least direct gap is only 0.18 eV in r²SCAN, whose gaps are usually too narrow, so the electronic permittivity and the figures that follow from it may be too large. In our tests r²SCAN's ε∞ was 7% above measurement in GaAs, but 29% in Cu₂O, whose band edge has d states.", "Born charges in e, as means over directions: Ag +1.22, Cd +2.42 (principal values +1.69, +2.77 and +2.80), Ge +2.67, Te −1.43 (principal values −2.22, −1.39 and −0.69), Se1 −2.02 (principal values −3.12, −1.74 and −1.20), Se2 −2.04 (principal values −3.08, −1.73 and −1.31).", "Static permittivity, with the ions free and the cell held: 14.8 along b, and from 11.9 to 12.8 in the plane of a and c, with a mean of 13.1. Of the 3.20 that the ions add to the mean permittivity, 0.46 comes from the vibration at 119 cm⁻¹ (kinetic energy 36% Ag, 27% Cd, 15% Te and 15% Se), 0.42 from that at 124 cm⁻¹ (41% Ag, 27% Cd and 21% Se) and 0.29 from that at 244 cm⁻¹ (58% Ge and 42% Se). The lowest vibration that adds 0.1 or more is at 17 cm⁻¹ (35% Ag, 29% Cd and 22% Se), and adds 0.16. The polar vibrations' mean frequency, weighted by what each adds and taken over inverse squares, is 60 cm⁻¹.", "Optical vibrations at Γ, without the longitudinal shift, run from 17 to 267 cm⁻¹, and number 21. The lowest optical vibration's kinetic energy is 35% Ag, 29% Cd and 22% Se, and the highest one's 62% Ge and 37% Se. With the field that a long polar wave brings, the highest frequency in any direction is 276 cm⁻¹.", "The lowest frequency is too near zero to tell whether the crystal would distort, since for such a vibration a real one under 20 cm⁻¹ can't be told from an imaginary one."]}, "run_times": {"this_property": ["r²SCAN+rVV10 finite-difference Γ-point phonons with their ground state (8 atoms, 180 k-points): 3.7 min on 16 vCPUs (AMD EPYC).", "r²SCAN DFPT permittivity and Born charges with their ground state (8 atoms, 180 k-points, further k-points of its own for the field's response): 2.2 min on 16 vCPUs (AMD EPYC).", "Together these used 94 vCPU-minutes."]}}